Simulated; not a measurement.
{"formula": "CaGdCuTe3", "space_group": "Cmcm", "property": "refractive index and optical absorption", "method": {"name": "r²SCAN+rVV10 by independent particles, moved to HSE06's gap, without excitons, local fields, phonons or spin–orbit coupling", "program": "dft", "known_error": "We have no test on magnets, and in our tests on 54 other crystals with direct gaps over 1.2 eV, it missed the refractive index measured below the gap by 3% on average."}, "notes": ["In a magnet one shift for all transitions is crude, and those within an ion's own shell, which colour many such crystals, are missing. If p, d or f levels of Te form a band edge, spin–orbit coupling mixes them, which can brighten a weak or forbidden transition, though not one that parity forbids, and can shrink the spread between polarisations. r²SCAN+rVV10 misplaces the f levels of Gd, so the transitions from or to them are unreliable.", "The onsets share the error of HSE06's gap. In our tests on 80 compounds of Cu or Ag, HSE06 missed the measured gap by 0.35 eV on average, and was usually too narrow.", "Coordinates of k are in the reciprocal axes of the conventional cell.", "The remaining notes are on the crystal's structure and ground state.", "Without spin–orbit coupling, a narrow gap in r²SCAN+rVV10 of a compound of Sb, Te, Hg or Tl can be too wide as well as too narrow.", "With spin–orbit coupling a gap in r²SCAN+rVV10 is usually too narrow, so it needn't be nearer the real one than the gap without.", "r²SCAN+rVV10 can choose the wrong magnetic order, or give one to a crystal that really has none."], "caution": "Some of these results are doubtful; see the notes after them.", "values": {"refractive_index_at_long_wavelengths": 2.96, "electronic_permittivity": 8.79, "refractive_index_at_589_nm": 3.53, "refractive_index_at_589_nm_by_polarisation": {"along a": 3.43, "along b": 3.57, "along c": 3.59}, "birefringence_at_long_wavelengths": 0.048, "birefringence_at_589_nm": 0.164, "abbe_number": null, "onset_of_direct_absorption_at_1_per_μm_eV": 1.52, "onset_above_band_gap_eV": 0.44, "onset_of_direct_absorption_at_10_per_μm_eV": 2.52, "direct_absorption_at_589_nm_per_μm": 3.8, "efficiency_of_an_ideal_solar_cell_0.5_μm_thick_by_direct_absorption_percent": 19.1}, "structure": {"cell": {"a": 4.248, "b": 14.132, "c": 11.354}, "sites": [["Ca", "4c", 0, 0.2409, 0.25], ["Gd", "4a", 0, 0, 0], ["Cu", "4c", 0, 0.526, 0.25], ["Te", "4c", 0, 0.9127, 0.25], ["Te", "8f", 0, 0.3548, 0.5731]], "relaxed_in": "r²SCAN+rVV10", "starting_structure": "a calculated one from the Alexandria database"}, "ground_state": {"method": "r²SCAN+rVV10", "program": "dft", "energy_above_hull_meV_per_atom": 15, "magnetic_order": "antiferromagnetic", "kind_of_order_is_decided_in_this_method": false}, "notes_on_the_results": {"notes": ["Every transition is moved up by 0.39 eV, which makes the least direct gap 1.41 eV, as in HSE06. The band gap in HSE06 is 1.08 eV, and without phonons nothing is absorbed between the two.", "The transition across r²SCAN+rVV10's least direct gap, at a point near k = (0, 0.56, 0), is weak: its Kane energy 2|p|²/m is 0.19 eV, as a mean over polarisations (0.52 along a, 0.00 along b and 0.04 along c). That is summed over the 2 transitions within about 0.03 eV of the lowest. The first transition at that point whose mean Kane energy is 1 eV or more lies 1.40 eV higher.", "Some polarisation reaches 1 per μm at 1.45 eV, and at 2.05 eV all of them do, a spread of 0.59 eV. By axis, it is first reached at 1.45 eV along a, 1.69 eV along b and 2.05 eV along c.", "Up to 8 eV, the mean ε₂, smoothed by 0.1 eV, has peaks of 11 at 3.1 eV and 12 at 4.0 eV.", "Light of 589 nm lies above the direct gap, so the index there is the real part of a complex one, which we haven't tested and which can change fast with the wavelength. The mean index rises by 0.4822 from 656 to 486 nm, for an Abbe number of 5.2, which doesn't count, since the crystal absorbs at or near those wavelengths.", "Sunlight (AM1.5G) offers 44.7 mA/cm² above the band gap of 1.08 eV, of which a film 500 nm thick on a mirror, with no reflection at its front, absorbs 27.0 by direct transitions. With only the radiative loss of a perfect absorber with that gap, a film's efficiency would be 19.1%. With so indirect a gap a real film also absorbs with a phonon's help, as silicon does, and could be far more efficient.", "Spin–orbit coupling, which is left out, narrows the band gap by an estimated 0.19 eV, and may move the onsets by as much. The absorption at 589 nm could then be much stronger.", "The remaining notes are on the crystal's structure and ground state.", "The magnetic order is undecided, since the lowest states are too close to rank with confidence.", "The gap depends on the order: in r²SCAN+rVV10 and on the same k-points, another state, with a net moment of 7.0 μB per formula unit, has a gap that is 0.22 eV narrower."]}, "run_times": {"this_property": ["HSE06 single point with band energies (12 atoms, 24 k-points, bands at 3 k-points, spin-polarised): 57 s on 16 vCPUs (Intel Xeon).", "PBEsol+U single point (12 atoms, 10 k-points, spin-polarised): 15 s on 4 vCPUs (Intel Xeon).", "HSE06 single point (12 atoms, 24 k-points, spin-polarised): 44 s on 16 vCPUs (Intel Xeon).", "r²SCAN+rVV10 single point with independent-particle optics (12 atoms, 108 k-points, 190 bands, k·p interpolation between the k-points, spin-polarised): 83 s on 16 vCPUs (AMD EPYC).", "r²SCAN+rVV10 single point with independent-particle optics (12 atoms, 108 k-points, 1 k-point for the optics, 54 empty bands, spin-polarised): 3.4 min on 16 vCPUs (Intel Xeon).", "Together these used 1.7 vCPU-hours."]}}